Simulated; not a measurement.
{"formula": "Y3MgC4", "space_group": "Immm", "property": "orbital make-up of the electronic states", "method": {"name": "r²SCAN, with Löwdin's projections of the states", "program": "our DFT code", "known_error": "In our tests on 61 crystals, our DFT code and VASP agreed within 0.05 eV on a centre and 1 point on a share nine times in ten, but another choice of orbitals often changes a share by 10 to 60% of itself, and typically moves a centre by 0.1 eV, or by 0.3 for an early metal's d and 0.7 for a metal's p."}, "notes": ["Our DFT code projects the states on free atoms' orbitals, made orthogonal by Löwdin's method, and our own script averages over energy, so counts and shares are approximate.", "A shell's centre is the mean energy of the middle 80% of its filled states, over all its element's atoms, and its marks are the means around their 10% and 90% points. Its count includes its share of the bonds, so a formally empty shell has one too.", "Energies are from the Fermi level, and states are counted down to −17 eV. A shell may have gaps between its marks, so its centre is a mean and needn't be a level. Weight in a distant band can pull a mark far out, and the centre too.", "Densities of states are of both spins, and are converged to about 5%, except beside narrow peaks and in dips. Those at the Fermi level are averaged over about 0.1 eV, so beside a steep edge they take in its tail.", "The rest of the states lies in shells that aren't named, such as most elements' outer s, or in no orbital, as between the atoms. Most metals' empty p shells aren't projected on, so their neighbours' counts and shares take in part of that weight.", "The d shell of Y is wide enough to take in part of the neighbours' states, so its weight in the filled states and at the Fermi level can be too high."], "values": {"filled_shells": {"Y 4d": {"electrons_per_atom": 2.1, "centre_eV": -2.91, "lower_mark_eV": -9.1, "upper_mark_eV": -0.5}, "C 2p": {"electrons_per_atom": 3.3, "centre_eV": -4.33, "lower_mark_eV": -8.8, "upper_mark_eV": -1.1}}, "states_at_the_fermi_level_per_eV_per_atom": 0.29, "mean_states_per_eV_per_atom_in_ranges_from_the_fermi_level": {"−1.5 to 0 eV": 0.42, "−0.3 to 0 eV": 0.32, "0 to 0.3 eV": 0.28, "0 to 1.5 eV": 0.34}, "shares_at_the_fermi_level_percent": {"C 2p": 48, "Y 4d": 45, "the rest": 7}, "states_at_the_fermi_level_per_eV_per_atom_of_its_element": {"Y 4d": 0.35, "C 2p": 0.28}}, "structure": {"cell": {"a": 3.713, "b": 4.789, "c": 13.271}, "sites": [["Y", "2a", 0, 0, 0], ["Y", "4j", 0.5, 0, 0.3136], ["Mg", "2c", 0.5, 0.5, 0], ["C", "8l", 0, 0.352, 0.3697]], "relaxed_in": "r²SCAN", "starting_structure": "a calculated one from the Alexandria database"}, "ground_state": {"method": "r²SCAN", "program": "our DFT code", "energy_above_hull_meV_per_atom": 75, "magnetic_order": "none"}, "notes_on_the_results": {"notes": ["Within 1.5 eV of the Fermi level the density of states, per eV and atom and averaged over about 0.1 eV, is highest (0.59) at −1.15 eV. It stays above half of that from −1.43 to −0.03 eV. Within 1.5 eV of the Fermi level it is lowest (0.25) at +0.30 eV."]}, "run_times": {"this_property": ["Our DFT code, r²SCAN single point with density of states (8 atoms, 10×10×10 k-mesh, 18×18×18 k-mesh for the density of states): 26 s on 16 vCPUs (AMD EPYC)."]}}